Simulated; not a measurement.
{"formula": "BaSrSn2Bi", "space_group": "Imm2", "property": "plasma frequency and Fermi velocity", "method": {"name": "r²SCAN+rVV10", "program": "The DFT code and BoltzTraP2 26.3.1", "known_error": "In our tests on 28 metals, its plasma frequencies missed the measured ones by 13% in the median and were mostly too high, most of all in the magnets Fe and FeSn, at 1.7 and 2.6 times the measured."}, "notes": ["BoltzTraP2 interpolated the bands from 192 irreducible k-points. The sums over the Fermi surface are at 300 K, without spin–orbit coupling. The plasma frequency is Drude's, unscreened. All electrons are taken to have one mean free path λ, which isn't calculated. Correlations that make electrons heavier are left out."], "values": {"plasma_frequency_eV": 2.64, "rms_fermi_velocity_1e5_m_per_s": 5.14, "resistivity_times_mean_free_path_1e-16_ohm_m2": 38.3, "lowest_plasma_frequency_eV": 2.46, "highest_plasma_frequency_eV": 2.88, "resistivity_times_mean_free_path_along_best_axis_1e-16_ohm_m2": 33.6, "resistivity_times_mean_free_path_along_worst_axis_1e-16_ohm_m2": 42.4}, "structure": {"cell": {"a": 4.677, "b": 4.966, "c": 15.743}, "sites": [["Ba", "2a", 0, 0, 0], ["Sr", "2b", 0, 0.5, 0.2462], ["Sn", "2a", 0, 0, 0.407], ["Sn", "2b", 0, 0.5, 0.7987], ["Bi", "2a", 0, 0, 0.5914]], "relaxed_in": "r²SCAN+rVV10", "starting_structure": "a calculated one from the Alexandria database"}, "ground_state": {"method": "r²SCAN+rVV10", "program": "dft", "energy_above_hull_meV_per_atom": 95, "magnetic_order": "none"}, "notes_on_the_results": {"notes": ["The plasma frequency is 2.88 eV along c, 2.57 along b and 2.46 along a, with a root mean square of 2.64. On their own k-mesh, these sums have 0.37 states per eV and atom at the Fermi level.", "The resistivity times λ is 33.6 × 10⁻¹⁶ Ω m² along c, 40.1 along b and 42.4 along a, with a harmonic mean of 38.3."]}, "run_times": {"this_property": ["r²SCAN+rVV10 single point with band energies (5 atoms, 243 k-points, bands at 73 k-points): 27 s on 4 vCPUs (Intel Xeon).", "r²SCAN+rVV10 single point with band energies, 2 runs (5 atoms, 243 k-points): 11 s (bands at 320 k-points) and 12 s (bands at 192 k-points) on 16 vCPUs.", "BoltzTraP2, band interpolation and Boltzmann transport, 2 runs (5 atoms, 3 bands): 4 s (73 irreducible k-points) and 4 s (192 irreducible k-points) on 4 vCPUs (AMD EPYC).", "Together these used 8.5 vCPU-minutes."]}}